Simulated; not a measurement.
{"formula": "MgHg3S4", "space_group": "P-43m", "property": "quasiparticle band gap", "method": {"name": "G₀W₀ from r²SCAN, without phonons or spin–orbit coupling, but for the values that name the coupling", "program": "dft", "known_error": "In our tests on 16 semiconductors with heavy atoms, none an oxide, G₀W₀ from r²SCAN missed the measured band gap by 0.2 eV on average without spin–orbit coupling, and by 0.13 with it."}, "notes": ["For the gap with spin–orbit coupling, each band edge is moved as the coupling moves it in r²SCAN.", "The DFT code gives the quasiparticle levels, and our own scripts extrapolate them in plane waves and k-points and interpolate them onto a denser mesh of k-points."], "structure": {"cell": {"a": 5.83}, "sites": [["Mg", "1a", 0, 0, 0], ["Hg", "3c", 0, 0.5, 0.5], ["S", "4e", 0.2422, 0.2422, 0.2422]], "relaxed_in": "r²SCAN+rVV10", "starting_structure": "a calculated one from the Alexandria database"}, "values": {"band_gap_eV": 1.48, "gap_type": "direct", "valence_top_at": "Γ", "conduction_bottom_at": "Γ", "least_direct_gap_eV": 1.48, "numerical_error_eV": 0.07, "quasiparticle_weight_at_valence_top": 0.74, "quasiparticle_weight_at_conduction_bottom": 0.78, "gap_between_the_same_states_in_r²SCAN_eV": 0.81, "gap_between_the_same_states_with_bare_exchange_eV": 6.4, "band_gap_with_spin_orbit_eV": 1.44, "least_direct_gap_with_spin_orbit_eV": 1.44}, "ground_state": {"method": "r²SCAN+rVV10", "program": "dft", "energy_above_hull_meV_per_atom": 54, "band_gap_eV": 0.76, "band_gap_with_spin_orbit_eV": 0.73, "magnetic_order": "none"}, "notes_on_the_results": {"notes": ["G₀W₀ starts from r²SCAN without rVV10, whose gap on this structure is 0.81 eV.", "On 128 k-points, with the screening and the empty bands cut off at 100 eV, G₀W₀'s gap is an unconverged 1.28 eV. Extrapolating the mesh, from 64 and 128 points, changes that by +0.05 eV. Extrapolating the basis, by runs with harder PAW files and cutoffs of up to 260 eV on a coarser mesh, and by a remainder that is fitted to higher cutoffs in small cells, changes it by +0.15 eV. The numerical error is about ±0.07 eV, mostly from the basis."]}, "run_times": {"this_property": ["G₀W₀@r²SCAN quasiparticle energies with their ground state, 6 runs (8 atoms): from 8 s (4 k-points, 497 bands, 100 eV screening cutoff) to 58 s (4×4×4 k-mesh, 497 bands, 100 eV screening cutoff) on 4 vCPUs (AMD EPYC), summing to 2.8 min.", "G₀W₀@r²SCAN quasiparticle energies with their ground state (8 atoms, 128 k-points, 497 bands, 100 eV screening cutoff): 31 s on 16 vCPUs (AMD EPYC).", "r²SCAN+rVV10 single point with band energies, 2 runs (8 atoms, 108 k-points): 7 s (bands at 4 k-points) and 9 s (bands at 6 k-points) on 4 vCPUs (AMD EPYC).", "r²SCAN single point, 2 runs (8 atoms): 7 s (54 k-points) and 13 s (256 k-points) on 4 vCPUs (Intel Xeon).", "r²SCAN single point with band energies, 2 runs (8 atoms, 108 k-points): 5 s (bands at 3 k-points) and 9 s (bands at 51 k-points) on 4 vCPUs.", "r²SCAN+SOC single point with band energies (8 atoms, 5×5×5 k-mesh, with a search for the band edges over many further k-points): 6 s on 16 vCPUs (AMD EPYC).", "Together these used 24 vCPU-minutes."]}}